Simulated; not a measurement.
{"step": "Rh(CH3NC(CH2)NCH3)(CO)2* → Rh(CO)2* + CH3NC(CH2)NCH3*", "face": "MnP-type RhSi(011)", "about": "Part of a network of reactions for the thermal atomic layer deposition of RhSi on itself. The slab was cut from the crystal at rev-vdW-DF2's lattice (a = 5.570, b = 3.107, c = 6.393 Å), and is 7.0 Å thick, with its lowest 50% of atoms held and Si outermost. In rev-vdW-DF2 it had the lowest surface energy of 38 endings of 9 low-index faces that aren't polar, each in its smallest cell, at chemical potentials midway between those of the film's equilibria with its two neighbouring solids. In rev-vdW-DF2's tests of this slab with Cl, CO and an adatom, a finer k-mesh than the energies' moved an energy of adsorption by up to 0.02 eV (1.2%), and more held layers by 0.05 eV (3.8%), where the percentages are of those energies' mean size. The film is taken to be this form of the crystal, though it may grow in another, or be amorphous.", "method": "Plane-wave PAW DFT in our DFT code. rev-vdW-DF2 made the structures and vibrations, from starts that learned potentials proposed, and r²SCAN+rVV10, optB88-vdW and RPBE are single points on those structures. optB88-vdW is close kin to rev-vdW-DF2, so their agreement shows little, and RPBE has no dispersion, so it binds large fragments too weakly. A star marks what is adsorbed. Each fragment is alone in its cell on a clean face, where a film that grows is crowded and rough. Energies are electronic, with no zero-point energy unless they say so. The slab is Rh48Si48, with its lowest 48 atoms held, in a cell of 1.58 nm² by 25 Å, with a dipole correction. Its k-mesh is 2×2 shifted for structures and 2×2 shifted for energies, which are extrapolated from a Gaussian smearing of 0.2 eV. Each energy had a search for lower electronic states. rev-vdW-DF2's also tested for a magnet, and the other methods have spin only where it found one. Wavenumbers are with the slab held still, so by the reduced mass the stretch of a bond to one of its atoms is too low, by up to about half where that atom is much the lighter. Reactants and products are each at their lowest found, and apart, from runs that aren't among those timed here. Atoms count as bonded within 1.22 times the sum of their covalent radii plus 0.1 Å, and hollows of different stacking aren't told apart.", "search": "The learned potential PET-MAD began 32 scans, and refined the lowest, which it also tried at 24 other places. Another learned potential climbed from 32 copies of the lowest tops. DFT tried 3 of the lowest paths, and a lower one may exist. Moves between sites and conformers are taken to be faster than the step. One calculator jumped between all these structures, which is the likely cause of any warning on its trajectory's energy.", "known_errors": ["Against 15 barriers of small molecules on Ru, Rh, Ir and NiAl, derived from measurements (three are those of functionals that match molecular beams, one of them RPBE), the mean absolute error was 0.41 eV (46% of the mean size) in rev-vdW-DF2, 0.50 (55%) in r²SCAN+rVV10, 0.35 (39%) in optB88-vdW and 0.16 (18%) in RPBE. On average rev-vdW-DF2 put the 7 from the gas 0.56 eV (77%) too low, the 5 splittings on the surface 0.29 eV (31%) too low and the 3 recombinations 0.28 eV (22%) too high. In rev-vdW-DF2, 29 differences between them of over 0.2 eV (0.87 on average) were 58% off, and 86% had the right sign. So rev-vdW-DF2 missed our pass mark (0.2 eV and 25%, with differences under 50% off and 85% right in sign). RPBE met it. Trends between faces are barely tested. No measured case had a halogen, a precursor or a large ligand, or was on Mo or a silicide.", "In all 26 whole reactions that were checked against tabulated enthalpies (of metal halides, carbonyls and RuO₄), all four methods put the way from the gaseous precursor to the film too far uphill, by a mean 1.6 to 1.9 eV a molecule (47% to 57% of the mean size). Their spread doesn't show this error, and how it's shared among the steps is unknown.", "A random 162 steps were searched again on PET-MAD alone, about three times as hard and from another seed. In rev-vdW-DF2 its top was over 0.1 eV lower (about 14% of a typical barrier) in 24, and that much higher in 11. Only 10 of the lower ones were converged saddles that lead to the products, and those were at most 0.5 eV lower.", "As a test of the program alone, VASP made r²SCAN+rVV10 single points on the same structures for 1099 steps of smaller fragments without spin. Its barriers differed from our DFT code's by a mean 0.004 eV (0.6% of their mean size), and by at most 0.03."], "outcome": "The top is a saddle that was converged on DFT's forces, with a negative curvature along its mode. DFT relaxations from its two sides gave the structures before and after it. Those could stop at 0.05 eV/Å, so either may be a shelf and no true minimum.", "top_above_the_reactants_eV": {"rev-vdW-DF2": 0.32, "r²SCAN+rVV10": 0.34, "optB88-vdW": 0.27, "RPBE": 0.13, "range": "0.21 eV, 79% of their mean size (0.07 eV without RPBE)"}, "reaction_energy_eV": {"rev-vdW-DF2": -0.16, "r²SCAN+rVV10": -0.15, "optB88-vdW": -0.18, "RPBE": -0.3, "range": "0.15 eV, 76% of their mean size (0.03 eV without RPBE)", "signs": "agree"}, "rates": {"about": "By transition-state theory, at kT/h over the highest in free energy of the top and the two sides, with no tunnelling, diffusion or count of equivalent paths. Where two fragments meet, a constant is per site, and is to be multiplied by both coverages. The adsorbate's atoms vibrate harmonically on a rigid slab, with imaginary modes and those under 50 cm⁻¹ raised to that, which understates the entropy of what is loosely bound.", "°C": [200, 300, 400], "forward": {"rev-vdW-DF2_zero_point_change_to_the_top_eV": -0.03, "rev-vdW-DF2_prefactor_over_the_top_at_300_°C_per_s": "1.2e+13", "log10_rate_constant_per_s": {"rev-vdW-DF2": [10.0, 10.5, 11.0], "r²SCAN+rVV10": [9.8, 10.4, 10.8], "optB88-vdW": [10.5, 11.0, 11.4], "RPBE": [12.1, 12.3, 12.4], "range": [2.3, 1.9, 1.6], "range_without_RPBE": [0.7, 0.6, 0.6]}}, "backward": {"rev-vdW-DF2_zero_point_change_to_the_top_eV": 0.0, "rev-vdW-DF2_prefactor_over_the_top_at_300_°C_per_s": "7.2e+11", "log10_rate_constant_per_s": {"rev-vdW-DF2": [6.7, 7.6, 8.2], "r²SCAN+rVV10": [6.7, 7.6, 8.2], "optB88-vdW": [7.1, 7.9, 8.5], "RPBE": [7.3, 8.1, 8.7], "range": [0.6, 0.5, 0.5], "range_without_RPBE": [0.4, 0.3, 0.3]}}}, "in_rev-vdW-DF2": {"apart": {"Rh(CH3NC(CH2)NCH3)(CO)2*": "Rh to 3 Rh and 2 Si; C to 1 Si; N to 1 Si; C to 1 Rh", "Rh(CO)2*": "Rh to 4 Rh and 2 Si", "CH3NC(CH2)NCH3*": "C to 1 Rh; N to 1 Si (×2)"}, "along_the_path": {"before": {"eV_against_the_top_on_the_structures_mesh": -0.31, "parting_Rh1–N6_Å": 2.19, "bonded": "Rh to 3 Rh and 2 Si; C to 1 Si; N to 1 Si; C to 1 Rh"}, "top": {"eV_against_the_top_on_the_structures_mesh": 0.0, "parting_Rh1–N6_Å": 2.92, "bonded": "Rh to 3 Rh and 2 Si; C to 1 Si; N to 1 Si; C to 1 Rh"}, "after": {"eV_against_the_top_on_the_structures_mesh": -0.03, "parting_Rh1–N6_Å": 3.43, "bonded": "Rh to 4 Rh and 2 Si; C to 1 Si; N to 1 Si; C to 1 Rh"}}, "at_the_top": {"bonds_to_the_slab_Å": {"Rh1–Si(s)": [2.3, 2.62], "Rh1–Rh(s)": [2.76, 2.88, 3.03], "C2–Si(s)": [1.94], "N11–Si(s)": [1.77], "C16–Rh(s)": [2.12]}, "own_bonds_Å": {"C2–C5": 1.5, "C5–N6": 1.28, "N6–C7": 1.46, "C5–N11": 1.44, "N11–C12": 1.46, "Rh1–C16": 1.99, "C16–O17": 1.18, "Rh1–C18": 1.88, "C18–O19": 1.15}, "bader_charge_e": -1.73, "bader_charges_e": {"Rh1": -0.03, "C2": -0.59, "C5": 0.97, "N6": -1.09, "C7": 0.32, "N11": -1.39, "C12": 0.34, "C16": 0.82, "O17": -1.11, "C18": 0.97, "O19": -1.11}, "work_function_eV": {"clean": 4.84, "with_it": 4.91}, "d_band_centre_of_the_bonded_atoms_when_clean_eV": -2.07, "largest_move_of_a_slab_atom_Å": 0.32, "wavenumbers_cm-1": "57i 53 60 67 76 100 117 122 124 136 149 158 168 195 242 256 321 343 390 396 417 433 441 458 500 529 594 696 743 808 953 1040 1053 1073 1086 1095 1127 1147 1186 1367 1383 1399 1420 1427 1437 1446 1584 1805 1991 2896 2907 2957 2961 2965 2999 3008 3020", "structure_Å": "Rh1 0.00 0.00 1.16; C2 2.85 -2.49 2.17; H3 3.01 -1.62 2.81; H4 3.64 -3.25 2.36; C5 1.48 -3.06 2.36; N6 0.53 -2.34 2.83; C7 -0.80 -2.90 3.00; H8 -1.43 -2.66 2.12; H9 -1.27 -2.43 3.88; H10 -0.81 -4.00 3.13; N11 1.25 -4.40 1.88; C12 1.65 -5.50 2.75; H13 2.71 -5.42 3.04; H14 1.51 -6.45 2.21; H15 1.04 -5.53 3.67; C16 1.72 0.94 1.52; O17 2.27 1.57 2.34; C18 -0.82 0.24 2.83; O19 -1.31 0.46 3.86; Si(s) 0.09 -0.13 -1.46; Rh(s) 0.24 2.27 -0.83; Rh(s) -1.89 -1.29 -0.59; Rh(s) 2.27 0.24 -0.40; Si(s) -1.73 1.09 0.10; Si(s) 2.97 -2.00 0.29; Si(s) 0.58 -4.53 0.25"}}, "run_times": ["a search for a fragment's poses with the learned potential PET-MAD (115 atoms): 1,063 s on 16 vCPUs (AMD EPYC).", "a search for a step's saddles with the learned potential PET-MAD (115 atoms): 1,289 s on 16 vCPUs (AMD EPYC).", "rev-vdW-DF2 search for a saddle and its ends in our DFT code, with the learned potential PET-MAD choosing the steps, 2 runs (115 atoms): 497 to 1,632 s each on 16 vCPUs (AMD EPYC, Intel Xeon).", "rev-vdW-DF2 relaxation of a slab in our DFT code (96 atoms): 34 s on 16 vCPUs (AMD EPYC).", "rev-vdW-DF2 single point on a slab in our DFT code, with a search for lower electronic states, 3 runs (96 to 115 atoms): 30 to 302 s each on 16 vCPUs (AMD EPYC).", "r²SCAN+rVV10 single point on a slab in our DFT code, with a search for lower electronic states, 2 runs (96 to 115 atoms): 138 to 345 s each on 16 vCPUs (AMD EPYC, Intel Xeon).", "optB88-vdW single point on a slab in our DFT code, with a search for lower electronic states, 2 runs (96 to 115 atoms): 26 to 44 s each on 16 vCPUs (AMD EPYC).", "RPBE single point on a slab in our DFT code, with a search for lower electronic states, 2 runs (96 to 115 atoms): 19 to 60 s each on 16 vCPUs (AMD EPYC, Intel Xeon).", "searches for saddles and their ends with a learned potential, and not DFT (115 atoms): 16 s on one shared H100.", "rev-vdW-DF2 force constants of an adsorbate by finite differences in our DFT code, 4 runs (115 atoms): 613 to 1,868 s each on 16 vCPUs (AMD EPYC, Intel Xeon)."]}